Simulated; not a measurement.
{"formula": "C4H12N2O13Sr2", "space_group": "P-1", "property": "band gap", "method": {"name": "HSE06, without phonons or spin–orbit coupling, but for the values that name the coupling", "program": "dft", "known_error": "In our tests on crystals other than halides to which it gave 4 to 6 eV, HSE06 missed 14 measured band gaps by 0.4 eV on average, nearly always too narrow, and 28 edges of absorption by as much, either way."}, "notes": ["The nitrate ion also absorbs light near 4.1 eV, by an excitation within the ion, which a band gap leaves out (in water at 303 nm: Holliman et al., 2017, Sci. Rep. 7, 11105).", "Coordinates of k are in the reciprocal axes of the conventional cell."], "caution": "The crystal's structure or ground state is in some doubt; see the notes after the results.", "values": {"band_gap_eV": 4.97, "gap_type": "direct", "valence_top_at": "zone-boundary point k = (0.5, 0, −0.5)", "conduction_bottom_at": "zone-boundary point k = (0.5, 0, −0.5)", "least_direct_gap_eV": 4.97, "band_gap_with_spin_orbit_eV": 4.97}, "structure": {"cell": {"a": 7.407, "b": 7.914, "c": 12.405, "alpha": 107.38, "beta": 93.18, "gamma": 88.19}, "sites": [["Sr", "2i", 0.0181, 0.0631, 0.1749], ["Sr", "2i", 0.4544, 0.8554, 0.3282], ["C", "2i", 0.0709, 0.2665, 0.5251], ["C", "2i", 0.1752, 0.1036, 0.4622], ["C", "2i", 0.3271, 0.8742, 0.039], ["C", "2i", 0.4774, 0.7651, 0.9736], ["O", "2i", 0.0644, 0.3574, 0.1231], ["O", "2i", 0.0547, 0.2752, 0.8909], ["O", "2i", 0.1334, 0.0258, 0.3591], ["O", "2i", 0.1987, 0.9322, 0.9876], ["O", "2i", 0.2093, 0.3676, 0.2804], ["O", "2i", 0.2256, 0.5873, 0.2093], ["O", "2i", 0.2313, 0.709, 0.7086], ["O", "2i", 0.2874, 0.9889, 0.7496], ["O", "2i", 0.3056, 0.0488, 0.5135], ["O", "2i", 0.3303, 0.903, 0.145], ["O", "2i", 0.3289, 0.3855, 0.7806], ["O", "2i", 0.4468, 0.6145, 0.4232], ["O", "2i", 0.4732, 0.7975, 0.6496], ["N", "2i", 0.1682, 0.4388, 0.2051], ["N", "2i", 0.3315, 0.8301, 0.7021], ["H", "2i", 0.0559, 0.67, 0.1314], ["H", "2i", 0.0409, 0.7029, 0.527], ["H", "2i", 0.0208, 0.2461, 0.6013], ["H", "2i", 0.1633, 0.3781, 0.5521], ["H", "2i", 0.0676, 0.3229, 0.9729], ["H", "2i", 0.2274, 0.3591, 0.8195], ["H", "2i", 0.2949, 0.4867, 0.7549], ["H", "2i", 0.37, 0.5134, 0.389], ["H", "2i", 0.442, 0.6438, 0.5048], ["H", "2i", 0.4398, 0.6256, 0.9485], ["H", "2i", 0.4975, 0.8003, 0.8966], ["H", "2i", 0.3982, 0.2186, 0.9736]], "relaxed_in": "r²SCAN+rVV10", "starting_structure": "a measured one from the Crystallography Open Database"}, "ground_state": {"method": "r²SCAN+rVV10", "program": "dft", "energy_above_hull_meV_per_atom": 336, "band_gap_eV": 3.55, "magnetic_order": "none"}, "notes_on_the_results": {"notes": ["The valence bands are as high at Γ, to within 0.01 eV.", "Spin–orbit coupling doesn't change the gap in r²SCAN on this structure, and so is taken not to change HSE06's.", "The remaining notes are on the crystal's structure and ground state.", "Its volume ends 7% smaller than in the measured structure from which it began."]}, "run_times": {"this_property": ["HSE06 single point with band energies (66 atoms, 12 k-points, bands at 6 k-points): 36 s on 32 vCPUs (AMD EPYC).", "r²SCAN single point, 2 runs (66 atoms): 16 s (18 k-points) and 32 s (72 k-points) on 16 vCPUs (AMD EPYC).", "r²SCAN single point with band energies, 2 runs (66 atoms, 18 k-points): 27 s (bands at 38 k-points) and 54 s (bands at 96 k-points) on 16 vCPUs (AMD EPYC).", "r²SCAN+SOC single point with band energies (66 atoms, 18 k-points, with a search for the band edges over many further k-points): 53 s on 16 vCPUs (AMD EPYC).", "Together these used 68 vCPU-minutes.", "Of these, the runs added for a study of the band edges with spin–orbit coupling (methods run: r²SCAN, r²SCAN+SOC) used 49 vCPU-minutes.", "A calculation may also rest on runs that weren't added for it."]}}